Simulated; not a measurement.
{"formula": "TlInMo2O8", "space_group": "Pnma", "property": "Bader charges", "method": {"name": "r²SCAN, with Bader's analysis of the density", "program": "our DFT code", "known_error": "In our tests on over 100 crystals, our DFT code's and VASP's mean charges of an element differed by 0.01 e in the median, and by about 0.3 e at most, in perchlorates, where our DFT code's match a calculation with all the electrons."}, "notes": ["Sites are numbered by element in the order of the structure's list, and are given only where an element's atoms differ by 0.05 e or more.", "A Bader charge is not an oxidation state: in a salt it's usually smaller, and in an alloy it also counts how the atoms share the space.", "Our own script averages the atoms' charges, and gives any maximum of the density on a bond between two like atoms of a non-metal or metalloid to those atoms.", "The values leave out spin–orbit coupling.", "The remaining notes are on the crystal's structure and ground state.", "In a wide-gap oxide of Ti, V, Nb, Ta, Mo or W, the gap in r²SCAN is typically 0 to 15% below the measured edge of absorption, by our tests."], "structure": {"cell": {"a": 15.113, "b": 5.873, "c": 8.946}, "sites": [["Tl", "4c", 0.1254, 0.25, 0.0675], ["In", "4c", 0.3885, 0.25, 0.192], ["Mo", "4c", 0.2182, 0.25, 0.4966], ["Mo", "4c", 0.4641, 0.25, 0.7874], ["O", "4c", 0.1374, 0.25, 0.3612], ["O", "4c", 0.3218, 0.25, 0.4014], ["O", "4c", 0.3607, 0.25, 0.7067], ["O", "4c", 0.4572, 0.25, 0.984], ["O", "8d", 0.0231, 0.0048, 0.7786], ["O", "8d", 0.2027, 0.5024, 0.605]], "relaxed_in": "r²SCAN", "starting_structure": "a calculated one from the Materials Project"}, "values": {"mean_charges_e": {"Tl": 0.86, "In": 2.11, "Mo": 2.74, "O": -1.06}, "charges_of_unlike_sites_e": {"O1": -0.95, "O2": -1.09, "O3": -0.96, "O4": -1.06, "O5": -1.11, "O6": -1.1}, "mean_basin_volumes_Å3": {"Tl": 30.1, "In": 11.5, "Mo": 11.0, "O": 16.7}}, "ground_state": {"method": "r²SCAN", "program": "our DFT code", "energy_above_hull_meV_per_atom": 0, "magnetic_order": "none"}, "run_times": {"this_property": ["Our DFT code, r²SCAN single point with Bader charges (48 atoms, 60 k-points): 51 s on 16 vCPUs (AMD EPYC)."]}}